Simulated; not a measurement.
{"formula": "ScAl2", "space_group": "Fd-3m", "property": "surface energy and work function", "of": {"face": "(1 1 0)", "termination": "half a plane of Al, with ScAl at 1.33 Å beneath it as cut"}, "method": {"name": "r²SCAN on a slab", "program": "dft", "known_error": "In our r²SCAN tests, work functions were 0.2 eV too low on average and up to 0.7 (37 faces of 16 crystals), and five elements' mean surface energies within 21% of measurement; compounds' are untested."}, "notes": ["The surface stress is rough: in our test on one face of a metal, it went from 0.8 to 1.9 N/m with the mesh and the thickness.", "The cut leaves half of one plane on each side, and a face that ends in a whole plane can have very different values.", "The cut breaks 34.7 Sc–Al (3.13 Å), 14.9 Al–Al (2.67 Å) and 5.0 Sc–Sc (3.27 Å) bonds per nm², for the two new faces together.", "The slab is bare and stoichiometric. A learned potential (PET-OMat) chose its cut and starting positions, from which r²SCAN relaxed it. A reconstruction may have been missed, and no other thickness was tried."], "caution": "The crystal's structure or ground state is in some doubt; see the notes after the results.", "values": {"surface_energy_J_per_m2": 1.51, "work_function_eV": 4.16, "tensile_surface_stress_averaged_over_directions_N_per_m": 0.9, "outer_atoms_move_out_from_slab_middle_A": {"Al": -0.13}}, "structure": {"origin_choice": 2, "cell": {"a": 7.556}, "sites": [["Sc", "8a", 0.125, 0.125, 0.125], ["Al", "16d", 0.5, 0.5, 0.5]], "relaxed_in": "r²SCAN", "starting_structure": "a calculated one from the Materials Project", "slab": {"atoms": 30, "thickness_A": 13.4, "surface_cell": {"a": 5.34, "b": 7.56, "gamma": 90.0}}}, "ground_state": {"method": "r²SCAN", "program": "dft", "energy_above_hull_meV_per_atom": 0, "magnetic_order": "none"}, "notes_on_the_results": {"notes": ["Another cut of this face gives 1.56 J/m², as the mean of its two sides.", "The remaining notes are on the crystal's structure and ground state.", "Learned potentials relaxed some other structures of this formula and put them higher, and DFT didn't calculate them, so one may still be lower."]}, "run_times": {"this_property": ["The learned potential PET-OMat, first guess at the structure, which DFT may not use (6 atoms): 7 s on 4 vCPUs (Intel Xeon).", "The learned potential PET-OMat, screening and relaxations of candidate slabs, 3 runs (at most 112 atoms): from 32 s (1 face) to 76 s (7 faces) on 16 vCPUs, summing to 2.5 min.", "r²SCAN relaxation in a fixed cell, 5 runs (cell with vacuum): from 16 s (24 atoms, 49 k-points, 5 steps) to 41 s (30 atoms, 35 k-points, 6 steps) on 16 vCPUs (AMD EPYC), summing to 2.1 min.", "r²SCAN single point, 6 runs: from 19 s (24 atoms, 121 k-points, cell with vacuum) to 53 s (30 atoms, 88 k-points, cell with vacuum) on 16 vCPUs (AMD EPYC), summing to 2.9 min.", "r²SCAN single point, 3 runs (6 atoms): from 27 s (1,815 k-points) to 50 s (2,200 k-points) on 4 vCPUs (AMD EPYC), summing to 1.8 min.", "Together these used 2.2 vCPU-hours.", "These runs were for 5 cuts of its faces together."]}}